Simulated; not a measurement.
{"material": "amorphous Ge₃₅Sb₂₁S₃₁Te₁₃", "family": "selector and phase-change alloys", "design": {"base": "Ge", "second": "Sb", "second_percent": 21, "third": "Te", "third_percent": 13, "fourth": "S", "fourth_percent": 31}, "nominal_atomic_percent": {"Ge": 35.0, "S": 31.0, "Sb": 21.0, "Te": 13.0}, "method": "A learned potential (a NEP) cooled 6 melts of about 100 atoms (starting temperature 1200 K) at 0.7 K/ps, under 0.3 GPa, and another, PET-MAD, annealed them. r²SCAN+rVV10 then relaxed each glass's atoms and volume at 0 K. The melts were cooled under a load, which was chosen to bring six trial glasses near their measured densities. So fast a quench leaves more disorder than a real glass has, and the composition may really crystallise or unmix. The cells were relaxed in r²SCAN+rVV10 at one k-point, without spin, first by VASP and then more tightly by our DFT code, which moved a cell's atoms by up to 0.12 Å. The density, the neighbours, the spectrum and HSE06's levels are our DFT code's, of the cells as it left them. The moduli, the formation energy and any dielectric constant are VASP's, of the cells as VASP had left them. A cell counts as relaxed if no force is over 0.15 eV/Å. A learned potential proposes how the ions follow a strain or a field, and directions in which it slides are pinned. That can leave one cell's modulus a fifth too high. The moduli are Voigt's averages, an upper bound. Neighbours are counted within 0.4 Å of the sum of their covalent radii but not across four-membered rings, and their means are over the atoms. The mean bond length averages each kind of bond's median. The formation energy is from the elements' crystals and molecules, whose runs had their own cutoff and k-meshes, with no correction. The electrons' responses are plain r²SCAN's. The spectrum is our DFT code's, of independent electrons on a 2×2×2 mesh, with the empty bands raised by HSE06's shift. Tauc's line is fitted where α is 100,000 to 400,000 per cm. The index is at 1550 nm, from that spectrum alone. The index leaves out the defects' absorption, below the Tauc gap or under 0.25 eV in r²SCAN. A nearly gapless cell's index can be a fifth from the others'. The gap between a cell's HSE06 levels is left out where its gap at Γ in r²SCAN+rVV10 is under 0.25 eV, as such a cell may have a lower state with spin. In plain r²SCAN the mean gap of the cells whose HSE06 gaps are given is 0.48 eV at Γ, but 0.25 eV on the spectrum's mesh, so a gap at Γ can overstate a cell's band gap.", "check_against_measurements": {"summary": "Against measurements on chalcogenide films and glasses, this method's mean error, and its root-mean-square error in a change, were: density 3% low and 4% (32 cases, and 1 with no value); Young's modulus 14% low and 20% (32 cases); index 7% high and 11% (18 cases); dielectric constant κ 4% high and 24% (8 cases, and 2 with no value); Tauc gap 22% low and 29% (27 cases). Over amorphous materials of all sorts, they were 1% high and 2% for 50 bond lengths, and 1% high and 13% for 53 coordination numbers. Between like materials the Tauc gap did no better than predicting no change. There were too few cases to judge dielectric constant κ. No formation energy or thermal conductivity was compared. The check didn't have our DFT code's relaxation, spectra and levels, so the errors with those are untested.", "properties": {"density": {"bar": "met", "least_change_taken_as_resolved": "10%"}, "Young's modulus": {"bar": "missed, with an error in a change of 20%, against a bar of 13% and 44% for predicting no change", "least_change_taken_as_resolved": "22%"}, "refractive index": {"bar": "missed, with an error in a change of 11%, against a bar of 3.5% and 22% for predicting no change", "least_change_taken_as_resolved": "13%"}, "mean bond length": {"bar": "missed, with an error in a change of 2.7% among films, against a bar of 2% and 22% for predicting no change", "least_change_taken_as_resolved": "4%"}, "mean coordination number": {"bar": "missed, with an error in a change of 13% (15% among films), against a bar of 10% and 69% for predicting no change", "least_change_taken_as_resolved": "17%"}}, "failed": {"Tauc gap, between like materials": "an error in a change of 29%, against a bar of 9% and 24% for predicting no change"}}, "density_g_per_cm3": {"mean": 4.686, "standard_error": 0.02, "cells": 6}, "youngs_modulus_gpa": null, "refractive_index": null, "tauc_gap_ev": {"mean": 0.552, "standard_error": 0.027, "cells": 6}, "mean_coordination": {"mean": 2.94, "standard_error": 0.022, "cells": 6}, "mean_bond_length_angstrom": {"mean": 2.531, "standard_error": 0.005, "cells": 6}, "formation_energy_ev_per_atom": {"mean": -0.065, "standard_error": 0.003, "cells": 6}, "reuss_lower_bound_on_youngs_modulus_gpa": null, "neighbours": {"Ge": {"Ge": {"number": 0.99, "median_distance_angstrom": 2.512}, "S": {"number": 1.638, "median_distance_angstrom": 2.287}, "Sb": {"number": 0.533, "median_distance_angstrom": 2.704}, "Te": {"number": 0.529, "median_distance_angstrom": 2.692}}, "S": {"Ge": {"number": 1.849, "median_distance_angstrom": 2.287}, "Sb": {"number": 0.349, "median_distance_angstrom": 2.489}}, "Sb": {"Ge": {"number": 0.889, "median_distance_angstrom": 2.704}, "S": {"number": 0.516, "median_distance_angstrom": 2.489}, "Sb": {"number": 1.159, "median_distance_angstrom": 2.906}, "Te": {"number": 0.579, "median_distance_angstrom": 2.861}}, "Te": {"Ge": {"number": 1.423, "median_distance_angstrom": 2.692}, "Sb": {"number": 0.936, "median_distance_angstrom": 2.861}}}, "spectrum": {"note": "Near and below the gap it includes the defect states that so fast a quench leaves. There one cell's transition can dominate, and so coarse a mesh can exaggerate it. Points that those lowest transitions dominate are left out.", "photon_energy_ev": [0.1, 1.1, 1.6, 2.1, 2.6, 3.1, 3.6], "epsilon_2": [0.0, 5.57, 8.446, 10.055, 11.985, 12.675, 13.086]}, "each_cells_hse06_gap_between_levels_at_gamma_ev": [0.615, null, 0.772, 0.638, 0.786, 0.665], "hse06_shift_of_the_spectrum_ev": 0.296, "each_cells_refractive_index": [null, 4.16, 3.828, 4.137, 4.09, 4.065], "notes_on_the_results": {"why_null": "Values of refractive_index and each_cells_refractive_index that aren't known to be sound are left out. Values of youngs_modulus_gpa and reuss_lower_bound_on_youngs_modulus_gpa that aren't known to be sound are left out.", "remarks": ["Cell 1 gave no response to a field. As VASP had left it, its gap in r²SCAN is under 0.25 eV on the spectrum's finer mesh, which is too narrow for a finite field, and its response is left out.", "Cell 2 gave no response to a field. As VASP had left it, its gap in r²SCAN is under 0.25 eV, which is too narrow for a finite field.", "Cell 3 gave no response to a field. As VASP had left it, its gap in r²SCAN is under 0.25 eV on the spectrum's finer mesh, which is too narrow for a finite field, and its response is left out.", "HSE06's highest filled and lowest empty levels at Γ may be a defect's.", "HSE06's shift is how much further apart it puts the six levels on each side of the gap, on average, than r²SCAN does.", "Tauc's line is fitted to the cells' mean r²SCAN spectrum of independent electrons, raised by HSE06's shift, where α is 100,000 to 400,000 cm⁻¹.", "The cells that have a spectrum have a mean density of 4.686 g/cm³."]}, "run_times": ["melt and quench on a learned NEP in LAMMPS, and an anneal on PET-MAD-S 1.6, 6 runs (97 to 103 atoms): 897 to 1,245 s each on 4 vCPUs (AMD EPYC, Intel Xeon).", "r²SCAN+rVV10 relaxation in our DFT code, 6 runs (97 to 103 atoms): 57 to 126 s each on 8 vCPUs (AMD EPYC, Intel Xeon).", "r²SCAN optical spectrum and HSE06 levels in our DFT code, 6 runs (97 to 103 atoms): 154 to 248 s each on 16 vCPUs (AMD EPYC, Intel Xeon)."]}